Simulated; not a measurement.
{"formula": "CaHfS3", "space_group": "Pnma", "property": "dielectric response", "method": {"name": "r²SCAN perturbation theory, at 0 K", "program": "dft", "known_error": "In our tests against measurements, in r²SCAN, electronic permittivities over 5, in transition metals' compounds, were typically 16% too high (12 crystals), and static ones from 20 to 40 were 16% off (20, mostly measured at room temperature)."}, "notes": ["The indices and the reflectance, at normal incidence, hold well below the gap and above the vibrations, and the polarisability is by Clausius and Mossotti's relation. A single permittivity is a mean over directions, and the single index and the reflectance follow from the mean electronic permittivity. The principal indices are listed lowest first, and the birefringence is their spread.", "Tensors have x along a and y in the plane of a and b, and a Born tensor is that of the atom at its site's listed position, with a row for each direction of the field. An element's sites are numbered in the structure's order.", "The listed frequencies are harmonic, at Γ and transverse, with each degenerate set given once. Stability away from Γ wasn't calculated.", "The values leave out spin–orbit coupling.", "The remaining notes are on the crystal's structure and ground state.", "The gap in r²SCAN is typically 20 to 30% too narrow, by our tests."], "caution": "Some of these results are doubtful; see the notes after them.", "structure": {"cell": {"a": 6.999, "b": 9.562, "c": 6.533}, "sites": [["Ca", "4c", 0.0908, 0.25, 0.4681], ["Hf", "4a", 0, 0, 0], ["S", "4c", 0.4672, 0.25, 0.622], ["S", "8d", 0.1911, 0.5616, 0.6841]], "relaxed_in": "r²SCAN", "starting_structure": "a calculated one from the Materials Project"}, "values": {"static_permittivity": 33.6, "electronic_permittivity": 7.51, "ionic_permittivity": 26.1, "refractive_index": 2.74, "principal_refractive_indices": [2.687, 2.748, 2.784], "birefringence": 0.097, "reflectance_below_the_gap": 0.216, "electronic_polarisability_Å3_per_formula_unit": 17.9, "static_permittivity_tensor": [[34.3, 0, 0], [0, 34.0, 0], [0, 0, 32.5]], "electronic_permittivity_tensor": [[7.75, 0, 0], [0, 7.55, 0], [0, 0, 7.22]], "born_charges_e": [{"site": "Ca", "mean": 2.46, "tensor": [[2.5, 0, 0.22], [0, 2.45, 0], [0.11, 0, 2.44]]}, {"site": "Hf", "mean": 6.48, "tensor": [[6.84, -0.07, -0.75], [-0.33, 6.44, -0.96], [0.96, 1.24, 6.16]]}, {"site": "S1", "mean": -2.97, "tensor": [[-1.68, 0, -0.37], [0, -5.13, 0], [-0.07, 0, -2.09]]}, {"site": "S2", "mean": -2.99, "tensor": [[-3.83, 0.16, 1.67], [0.14, -1.88, 0], [1.56, -0.03, -3.25]]}], "infrared_active_frequencies_cm-1": [54, 80, 84, 84, 93, 104, 124, 125, 147, 154, 161, 163, 179, 195, 200, 202, 218, 231, 239, 252, 258, 282, 293, 297, 306], "permittivity_that_each_adds": [0.63, 3.01, 1.07, 2.83, 1.54, 2.38, 4.81, 0.0, 0.75, 0.92, 0.07, 0.03, 0.58, 1.85, 1.43, 0.03, 0.3, 0.17, 0.31, 0.72, 0.89, 0.01, 0.53, 0.81, 0.44], "other_optical_frequencies_cm-1": [37, 66, 88, 110, 119, 122, 123, 134, 139, 147, 157, 160, 164, 172, 179, 185, 207, 209, 216, 241, 244, 254, 259, 269, 283, 301, 311, 311, 317, 387, 400, 416], "highest_polar_longitudinal_frequency_cm-1": 387}, "ground_state": {"method": "r²SCAN", "program": "dft", "energy_above_hull_meV_per_atom": 30, "magnetic_order": "none"}, "notes_on_the_results": {"notes": ["The k-mesh may be coarse for the vibrations. It wasn't refined further, since a small error in their forces would change the static permittivity by under 4%.", "Of the 26.1 that the ions add to the mean permittivity, 4.81 comes from the vibration at 124 cm⁻¹ (kinetic energy 77% S, 12% Ca and 11% Hf), 3.01 from that at 80 cm⁻¹ (61% Hf, 21% S and 18% Ca) and 2.83 from that at 85 cm⁻¹ (62% Hf, 24% S and 14% Ca). The lowest vibration that adds 0.1 or more is at 54 cm⁻¹ (91% Hf), and adds 0.63. The polar vibrations' mean frequency, weighted by what each adds and taken over inverse squares, is 109 cm⁻¹.", "The lowest optical vibration's kinetic energy is 73% Hf and 18% S, and the highest one's 100% S.", "The structure's symmetry forbids piezoelectricity."]}, "run_times": {"this_property": ["r²SCAN DFPT Γ-point phonons, permittivity and Born charges with their ground state (20 atoms, 36 k-points, further k-points of its own for the field's response): 2.5 min on 16 vCPUs (AMD EPYC)."]}}